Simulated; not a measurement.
{"formula": "LiTiO(PO4)", "space_group": "Pnma", "property": "surface energy and band edges", "of": {"face": "(0 1 0)", "termination": "half a plane of Li, with O at 0.36 Å beneath it as cut"}, "method": {"name": "r²SCAN on a slab, with HSE06 for the band edges that are marked so", "program": "dft", "known_error": "In our tests on ten faces, ionisation energies were on average 0.4 eV off in HSE06 and 0.8 in r²SCAN, and up to 1.1 and 1.7 too low (MgO), and seven faces' affinities 0.3 and 0.4 eV off on average, and up to 0.9 and 1.2; the surface energy is untested."}, "notes": ["The band edges are the crystal's own, and leave out the face's states in the gap.", "The cut leaves half of one plane on each side, and a face that ends in a whole plane can have very different values.", "The cut breaks 11.2 Li–O (2.05 to 2.20 Å) and 7.5 Ti–O (1.99 Å) bonds per nm², for the two new faces together.", "The slab is bare and stoichiometric. A learned potential (PET-OMat) chose its cut and starting positions, from which r²SCAN relaxed it, with its middle held. A reconstruction may have been missed.", "The remaining notes are on the crystal's structure and ground state.", "In a wide-gap oxide of Ti, V, Nb, Ta, Mo or W, the gap in r²SCAN is typically 0 to 15% below the measured edge of absorption, by our tests."], "caution": "Some of these results are doubtful; see the notes after them.", "structure": {"cell": {"a": 7.377, "b": 6.385, "c": 7.244}, "sites": [["Li", "4a", 0, 0, 0], ["Ti", "4c", 0.1654, 0.25, 0.2796], ["P", "4c", 0.374, 0.25, 0.8714], ["O", "4c", 0.0489, 0.25, 0.5141], ["O", "4c", 0.206, 0.25, 0.9984], ["O", "4c", 0.3889, 0.25, 0.3456], ["O", "8d", 0.1282, 0.5563, 0.2464]], "relaxed_in": "r²SCAN", "starting_structure": "a measured one from the Crystallography Open Database", "slab": {"atoms": 96, "thickness_A": 19.2, "surface_cell": {"a": 7.24, "b": 7.38, "gamma": 90.0}}}, "values": {"surface_energy_J_per_m2": 0.96, "ionisation_energy_eV": 6.95, "electron_affinity_eV": 3.28, "ionisation_energy_hse06_eV": 7.77, "electron_affinity_hse06_eV": 2.69, "gap_at_face_eV": 3.3, "empty_surface_states_below_conduction_bottom_eV": 0.37, "tensile_surface_stress_averaged_over_directions_N_per_m": 0.3, "outer_atoms_move_out_from_slab_middle_A": {"Li": -0.36}}, "ground_state": {"method": "r²SCAN", "program": "dft", "energy_above_hull_meV_per_atom": 0, "magnetic_order": "none"}, "notes_on_the_results": {"notes": ["Relaxing moves Li atoms by up to 2.6 Å, so the values are of a face that has rearranged, and may no longer end as it was cut."]}, "run_times": {"this_property": ["The learned potential PET-OMat, first guess at the structure, which DFT may not use (32 atoms): 14 s on 4 vCPUs (AMD EPYC).", "The learned potential PET-OMat, screening and relaxations of candidate slabs, 5 runs: from 4.1 min (at most 128 atoms, 1 face) to 16 min (at most 128 atoms, 12 faces) on 16 vCPUs (Intel Xeon), summing to 34 min.", "r²SCAN relaxation in a fixed cell, 6 runs (9 k-points, cell with vacuum): from 36 s (64 atoms, 11 steps) to 66 s (64 atoms, 7 steps) on 16 vCPUs, summing to 4.8 min.", "r²SCAN single point, 9 runs: from 11 s (64 atoms, 9 k-points, cell with vacuum) to 8.4 min (96 atoms, 54 k-points, cell with vacuum) on 16 vCPUs, summing to 16 min.", "r²SCAN single point, 7 runs: from 18 s (32 atoms, 48 k-points) to 65 s (64 atoms, 4 k-points, cell with vacuum) on 4 vCPUs (Intel Xeon), summing to 4.2 min.", "r²SCAN single point with band energies, 3 runs (96 atoms, bands at 16 k-points, cell with vacuum): from 91 s (9 k-points) to 3.0 min (12 k-points) on 16 vCPUs (Intel Xeon), summing to 7.0 min.", "r²SCAN single point with band energies, 2 runs (32 atoms, bands at 1 k-point): 15 s (3×3×3 k-mesh) and 20 s (36 k-points) on 4 vCPUs (Intel Xeon).", "HSE06 single point with band energies (32 atoms, 3×3×3 k-mesh, bands at 2 k-points): 35 s on 16 vCPUs (Intel Xeon).", "HSE06 single point, 3 runs (64 atoms, 4 k-points, cell with vacuum): 44 s to 1.9 min each on 16 vCPUs, summing to 3.8 min.", "Together these used 18 vCPU-hours.", "These runs were for 4 cuts of its faces together."]}}